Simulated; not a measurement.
{"formula": "C10H26O6P2Sn", "space_group": "P-1", "property": "Seebeck coefficient against doping and temperature", "of": {"carriers": "electrons"}, "method": {"name": "Boltzmann equation at a constant relaxation time, on HSE06's bands with spin–orbit coupling, as our own script fitted them to its levels and r²SCAN's", "program": "The DFT code and BoltzTraP2 26.3.1", "known_error": "In our only tests with gaps over 1 eV in r²SCAN, on three oxides and TiCoSb, whose gaps reach 2.2 eV, it fell short of all 14 measured coefficients, typically by a third."}, "notes": ["BoltzTraP2 interpolated the bands from 200 k-points that symmetry leaves distinct, and misses further points near the edges by about 1 meV.", "Each mass is that of one parabolic band with as many electrons and the same conductivity or Seebeck coefficient.", "The values without an axis are for grains of all orientations side by side. In so low a symmetry the axes are the conductivity's principal ones, which are found anew at each doping and temperature.", "While one sign of carrier conducts, the coefficient depends on how the relaxation time changes with energy, and not on its length. The second set of values has scattering in proportion to the density of states, which in doped crystals missed measurements by more, nearly always falling short, and sometimes had the wrong sign.", "The highest power factor is sought among the dopings of 10¹⁷ to 10²¹ per cm³ that give the coefficient the carriers' own sign, and leave the Fermi level within 0.5 eV of the gap.", "Doping only moves the Fermi level in the static crystal's bands, which is crude at 10²¹ per cm³. Phonon drag and polarons are left out, and whether the crystal can be so doped or so heated isn't calculated.", "The remaining notes are on the crystal's structure and ground state.", "The gap in r²SCAN+rVV10 is typically 20 to 30% too narrow, by our tests."], "values": {"net_doping_per_cm3": [1e+18, 1e+19, 1e+20, 1e+21], "seebeck_coefficient_microvolt_per_K": {"300 K": [-661, -464, -275, -103], "600 K": [-729, -531, -332, -132], "900 K": [-753, -554, -355, -153]}, "seebeck_coefficient_with_scattering_by_density_of_states_microvolt_per_K": {"300 K": [-549, -352, -167, -68], "600 K": [-679, -481, -287, -124], "900 K": [-743, -545, -348, -168]}, "seebeck_coefficient_by_axis_microvolt_per_K": {"best conducting": {"300 K": [-662, -465, -276, -108], "600 K": [-728, -530, -331, -128], "900 K": [-745, -547, -348, -142]}, "second": {"300 K": [-679, -482, -295, -108], "600 K": [-740, -542, -343, -139], "900 K": [-766, -567, -368, -167]}, "third": {"300 K": [-639, -440, -246, -78], "600 K": [-715, -516, -319, -130], "900 K": [-753, -555, -357, -162]}}, "conductivity_over_relaxation_time_1e18_per_ohm_m_s": {"300 K": [0.012, 0.11, 1.1, 8.6], "600 K": [0.0078, 0.078, 0.76, 6.4], "900 K": [0.006, 0.06, 0.59, 5.1]}, "conductivity_over_relaxation_time_by_axis_1e18_per_ohm_m_s": {"best conducting": {"300 K": [0.019, 0.19, 1.8, 14], "600 K": [0.013, 0.13, 1.3, 11], "900 K": [0.0097, 0.097, 0.96, 8.2]}, "second": {"300 K": [0.0085, 0.085, 0.84, 7.5], "600 K": [0.0065, 0.065, 0.64, 5.6], "900 K": [0.0053, 0.053, 0.52, 4.7]}, "third": {"300 K": [0.0072, 0.071, 0.66, 4.0], "600 K": [0.004, 0.04, 0.38, 3.0], "900 K": [0.003, 0.03, 0.29, 2.5]}}, "fermi_level_above_the_conduction_band_bottom_eV": {"300 K": [-0.13, -0.07, 0.0, 0.08], "600 K": [-0.33, -0.21, -0.09, 0.05], "900 K": [-0.54, -0.36, -0.18, 0.02]}, "conductivity_mass_in_electron_masses": {"300 K": [2.4, 2.5, 2.6, 3.3], "600 K": [3.6, 3.6, 3.7, 4.4], "900 K": [4.7, 4.7, 4.8, 5.5]}, "seebeck_mass_in_electron_masses": {"300 K": [3.7, 3.7, 3.9, 3.7], "600 K": [3.1, 3.1, 3.1, 2.5], "900 K": [2.5, 2.5, 2.4, 2.1]}, "highest_power_factor_over_relaxation_time_1e10_W_per_m_K2_s": {"300 K": 12, "600 K": 13, "900 K": 13}, "doping_at_that_power_factor_per_cm3": {"300 K": 4e+20, "600 K": 5e+20, "900 K": 6e+20}, "seebeck_coefficient_at_that_power_factor_microvolt_per_K": {"300 K": -164, "600 K": -194, "900 K": -198}, "gap_of_these_bands_eV": 6.87}, "structure": {"cell": {"a": 5.099, "b": 7.532, "c": 11.158, "alpha": 85.82, "beta": 81.85, "gamma": 72.85}, "sites": [["Sn", "1a", 0, 0, 0], ["H", "2i", 0.0643, 0.287, 0.8661], ["H", "2i", 0.0689, 0.3851, 0.6545], ["H", "2i", 0.1474, 0.7504, 0.4943], ["H", "2i", 0.1542, 0.8665, 0.2731], ["H", "2i", 0.1652, 0.9663, 0.6951], ["H", "2i", 0.1333, 0.3265, 0.4344], ["H", "2i", 0.1768, 0.088, 0.4644], ["H", "2i", 0.1887, 0.4576, 0.0462], ["H", "2i", 0.2399, 0.619, 0.7741], ["H", "2i", 0.3722, 0.1031, 0.8416], ["H", "2i", 0.3841, 0.2146, 0.6171], ["H", "2i", 0.5101, 0.5071, 0.6608], ["H", "2i", 0.4891, 0.5809, 0.1865], ["C", "2i", 0.0696, 0.1106, 0.7215], ["C", "2i", 0.0764, 0.226, 0.5005], ["C", "2i", 0.1475, 0.1402, 0.8435], ["C", "2i", 0.1588, 0.242, 0.6242], ["C", "2i", 0.4594, 0.5446, 0.7555], ["P", "2i", 0.3473, 0.2892, 0.094], ["O", "2i", 0.1869, 0.1488, 0.1113], ["O", "2i", 0.3778, 0.7588, 0.9855], ["O", "2i", 0.377, 0.3349, 0.2269]], "relaxed_in": "r²SCAN+rVV10", "starting_structure": "a measured one from the Crystallography Open Database"}, "ground_state": {"method": "r²SCAN+rVV10", "program": "dft", "energy_above_hull_meV_per_atom": 101, "magnetic_order": "none"}, "notes_on_the_results": {"notes": ["The bands are r²SCAN's, corrected by a fit to HSE06's own levels at 37 k-points. Near the edges the fit misses a point that is left out of it by about 6 meV, on average.", "The bands have a gap of 6.87 eV, against a gap of 5.95 eV in r²SCAN with spin–orbit coupling.", "Within 0.3 eV of their bottom, the conduction bands have minima at the zone-boundary point k = (0.5, 0, 0.5) (one valley), at a point near k = (0.11, 0.43, −0.36) (2 valleys, 0.05 eV higher) and at Γ (one valley, 0.05 eV higher). Here k is in the reciprocal axes of the conventional cell. Near the conduction band's bottom the fit misses one of HSE06's own levels by 26 meV, so a valley there may be only the fit's, and the electrons' masses and coefficients may be well off. Valleys with a barrier of under 15 meV between them count as one."]}, "run_times": {"this_property": ["r²SCAN single point, 2 runs (45 atoms): 6 s (24 k-points) and 43 s (112 k-points) on 16 vCPUs.", "r²SCAN single point with band energies, 2 runs (45 atoms, 24 k-points): 8 s (bands at 23 k-points) and 15 s (bands at 107 k-points) on 16 vCPUs (AMD EPYC).", "r²SCAN+SOC single point with band energies, 6 runs (45 atoms, 24 k-points): from 16 s (bands at 7 k-points) to 61 s (bands at 58 k-points) on 16 vCPUs (AMD EPYC), summing to 3.9 min.", "Gaussian-process model of a hybrid's correction to the bands, 3 runs: 1 s each on 4 vCPUs (Intel Xeon), summing to 3 s.", "HSE06+SOC single point with band energies, 2 runs (45 atoms, 12 k-points, light settings): 1.9 min (bands at 12 k-points) and 2.4 min (bands at 18 k-points) on 16 vCPUs (AMD EPYC).", "BoltzTraP2, band interpolation and Boltzmann transport (45 atoms, 9 bands, 200 irreducible k-points): 5 s on 4 vCPUs (Intel Xeon).", "BoltzTraP2, band interpolation and search for valleys (45 atoms, 9 bands, 200 irreducible k-points): 3 s on 4 vCPUs (Intel Xeon).", "Together these used 2.5 vCPU-hours."]}}